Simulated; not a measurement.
{"what": "the N 1s, Ga 2p, In 3d and O 1s XPS lines at a defect", "defect": "a vacancy of O", "passivant": "N", "place": "6.3 Å into the amorphous InGa₃Zn₂O₈ from interface 1, amorphous InGa₃Zn₂O₈ under amorphous HfO₂", "stack": "amorphous HfO₂ on amorphous InGa₃Zn₂O₈", "series": ["XPS lines: the passivants of one O vacancy (at O65, a vacancy of O) in a stack of amorphous HfO₂ on amorphous InGa₃Zn₂O₈, by the passivant"], "model": "The clean cell has 260 atoms and is 11.0 × 11.0 Å in the plane. It repeats 14 Å of amorphous InGa₃Zn₂O₈ and 12 Å of amorphous HfO₂, with no vacuum. The periodic stack has 14 Å of amorphous InGa₃Zn₂O₈ and 12 Å of amorphous HfO₂, with two abrupt interfaces and no hydrogen. Both glasses were melted and quenched together, with walls to keep their cations from mixing, on the learned potential NEP89, and then annealed on the learned potential PET-MAD, while a restraint kept the layers from polarising along the normal. This one was chosen from 8 that r²SCAN relaxed, by their energies, gaps, built-in fields and odd coordinations. It was quenched as InGaZnO₄, and Ga then replaced half of the In, evenly in depth and on the sites with fewer neighbours. r²SCAN aged it by keeping whichever of 601 local disturbances lowered it, and relaxed its atoms and its period at a fixed area. The glass rearranged on that replacement, with atoms moving by up to 2.3 Å, so a site may have other neighbours than in the InGaZnO₄ stack. It is one model of many possible local structures.", "method": "XPS binding energies by ΔSCF in VASP 6.6.1, with plane waves to 420 eV and PAW potentials, in the screened hybrid HSE06, the meta-GGA r²SCAN and the GGA PBEsol, each self-consistent. A binding energy is the total energy with one core electron taken from one atom, less the ground state's, with the atoms held. The valence electrons relax about the hole. The hole is spherical and has no spin, and the other core electrons are frozen, so there are no multiplets, spin–orbit splittings, satellites or widths. The structures were relaxed beforehand in our DFT code's HSE06. The runs have the one k-point (¼, ¼, ¼). The electron leaves the cell, and the hole's periodic images are removed by this study's own solution of Komsa and Pasquarello's model, with the layers' calculated optical permittivities. That leaves a lone hole at its nearest interface, with the thick layer on each side going on for ever, and with any layer of under 8.5 Å between them as it is. No layer has free carriers. The defect has the lowest form that a search found near its site, from starts that were built by rule or proposed by learned potentials. It's named as it was built, and its bonds show what it became. Only a few of the added and near atoms have a hole. Most near ones were picked for a bond to an added atom or for the largest change of their potential in our DFT code, so they aren't typical. Each charge has the spin that a search for lower electronic states found in our DFT code, and keeps it with the hole. Of the charges that stayed at the defect, those given are up to three that HSE06 has lowest as the Fermi level crosses the upper half of the gap of amorphous InGa₃Zn₂O₈, with the one at its top, and the neutral one of a bare O vacancy. None under −4 was tried, and those over +4 only for some impurities and added protons. The defect's own images are removed by that model too, with static permittivities, and its cell is lined up with the clean stack at the far atoms. The PAW files are Ga_d, Hf_sv_GW, In_d, N, O and Zn. VASP's warning from BRMIX comes once, as a charged cell's run starts from neutral atoms' densities, and is harmless there. Where mixing didn't settle, a run went on by direct minimisation, and any error from FEXCP is that first try's.", "known_errors": "Against measurements, this study's HSE06 values (r²SCAN's at metals) were off on average by 0.32 eV (28.4%) in 55 shifts of atoms at interfaces or defects (with the right sign in 50 of the 51 of 0.3 eV or more), 0.33 eV (12.1%) in 16 shifts between layers (with the right sign in 16 of the 16 of 0.3 eV or more) and 0.42 eV (42% of a typical shift of 1 eV) in 38 lines counted from another element's or from a metal's Fermi level. Our marks are 25% with nine right signs in ten for each of the first two groups, and 0.5 eV for the third. By those, the first misses. Without GeO₂'s values, whose miss led us to change Ge's PAW file, the first group was 0.29 eV (26.6%) off, and the first misses. 49 more measured values have no calculated one. A measured peak's assignment to a bonding is itself often inferred, and some were measured on another shell, as Ga's and Ge's 3d. Of the shifts in the first two groups, Ga's 6 were 0.39 eV (55%) off, too small; In's 2 were 0.20 eV (41%) off, too small; O's 12 were 0.50 eV (32.1%) off. As a test of the frozen core, HSE06's shifts between gas molecules were set against all-electron ΔSCF in PySCF: N 1s was, on average over 5 shifts, 0.07 eV (2%) off; Ga 2p was, on average over 2 shifts, 0.08 eV (5%) too large; In 3d was, in one shift, within 0.01 eV (1%); O 1s was, on average over 15 shifts, 0.02 eV (1%) off. In r²SCAN, a cell of twice the area moved six shifts in three clean stacks by up to 0.04 eV (4% of a shift of 1 eV), and a 4 × 4 mesh of k-points by up to 0.01. A shift between two layers includes this model's interface dipole. Its error can only be judged from the band offsets, which have the functional's own error too. Over this study's defects the size checks average 0.02, 0.03 and 0.07 eV at charges 0, ±1 and ±2 (about 9, 3 and 6% of the initial-state changes), though far-reaching forms have none. At ±3 and ±4, where few have one, the correction for the defect's images averages 0.4 eV (25%). No higher charge has one, so those are the least sure. ", "notes": ["With the defect in charge +4, O250 has moved onto the site of O65; 41 bonds beyond the defect's own atoms have formed or broken, so the changes include a rearrangement of the stack.", "With the defect in charge −1, 8 bonds beyond the defect's own atoms have formed or broken, so the changes include a rearrangement of the stack.", "An unpaired electron splits the lines of the atoms that it lies on, and the values are of the mean.", "No value is given where it wasn't run, as r²SCAN's hole had drawn electrons into an empty level. That is so in HSE06 for N261 in charge +4 and O118 in charge +4.", "No value is given where the hole pulls an empty level under the filled ones, and draws electrons into it, which sudden photoemission need not do. That is so in r²SCAN and PBEsol for N261 in charge +4 and O118 in charge +4, and in PBEsol for Ga17 in charge +4."], "conventions": "A shift is positive where the binding energy is higher, and counts from a layer's mean line in the clean stack: Ga 2p, In 3d and O 1s from that of the amorphous InGa₃Zn₂O₈ and O 1s from that of the amorphous HfO₂. A mean line is that of the layer's regular inner atoms, with their mean initial state and the mean screening of up to three of them. A shift's initial-state part is that of the core's Kohn–Sham level in the ground state, and its final-state part is the rest, which comes from how the hole is screened. Where both layers have an element, each atom's shift counts from the layer in which it lies. No shift between the two layers is given, since this model's interface dipole is probably far from a real stack's. Each binding energy is calculated as a difference from the same line in a gas, and put on an absolute scale by the measured N 1s at 405.56 eV in NH₃ (as given in Huang, J. Chem. Theory Comput., 20, 7990, 2024) and O 1s at 539.9 eV in H₂O (as given in Huang, J. Chem. Theory Comput., 20, 7990, 2024). A shift uses no measured value. The valence edge of amorphous InGa₃Zn₂O₈ is its bulk's, at the layer's middle in the clean stack, in each functional's own bands, and a crystal's includes spin–orbit coupling. Its distance from this cell's last filled level is our DFT code's, with r²SCAN's for PBEsol. A measurement from the Fermi level is higher by that level's height over the edge. An IAO charge is an atom's charge in our DFT code's intrinsic atomic orbitals, in HSE06, without the hole. Atoms keep their numbers in the clean stack. A depth counts from the plane that divides two layers, which an interface's own atoms can lie on either side of. Interface 1 is amorphous InGa₃Zn₂O₈ under amorphous HfO₂. Interface 2 is amorphous InGa₃Zn₂O₈ over amorphous HfO₂. Added atoms follow the last. A change is an atom's binding energy with the defect, less its own in the clean stack. Places in Å count from the defect's centre, with z across the layers. In the model of the images the defect is three Gaussian charges of either sign, at that centre and 4 Å above and below it, which add up to its own and are fitted to the far atoms' levels.", "mean_lines_of_the_clean_stack": [{"line": "In 3d", "layer": "amorphous InGa₃Zn₂O₈", "inner_atoms": 5, "of_which_a_hole_counts_in_the_mean": 3, "shift_eV": "the zero", "In 3d binding energy from the valence edge of amorphous InGa₃Zn₂O₈, less that of gaseous InCl₃ from the vacuum, eV": {"HSE06": -11.18, "r²SCAN": -10.41, "PBEsol": -10.19}, "standard_deviation_of_their_initial_state_shifts_in_PBEsol_eV": 0.11, "slope_of_the_layer's_initial_state_shifts_along_z_in_PBEsol_eV_per_nm": 0.4, "part of the line that is screening by the other layers, in the continuum model, eV": -0.01}, {"line": "Ga 2p", "layer": "amorphous InGa₃Zn₂O₈", "inner_atoms": 17, "of_which_a_hole_counts_in_the_mean": 3, "shift_eV": "the zero", "Ga 2p binding energy from the valence edge of amorphous InGa₃Zn₂O₈, less that of gaseous GaCl₃ from the vacuum, eV": {"HSE06": -11.01, "r²SCAN": -10.26, "PBEsol": -10.03}, "standard_deviation_of_their_initial_state_shifts_in_PBEsol_eV": 0.29, "slope_of_the_layer's_initial_state_shifts_along_z_in_PBEsol_eV_per_nm": 0.4, "part of the line that is screening by the other layers, in the continuum model, eV": -0.01}, {"line": "O 1s", "layer": "amorphous InGa₃Zn₂O₈", "inner_atoms": 45, "of_which_a_hole_counts_in_the_mean": 3, "shift_eV": "the zero", "O 1s binding energy from the valence edge of amorphous InGa₃Zn₂O₈, eV": {"HSE06": 528.02, "r²SCAN": 528.84, "PBEsol": 529.15}, "standard_deviation_of_their_initial_state_shifts_in_PBEsol_eV": 0.37, "slope_of_the_layer's_initial_state_shifts_along_z_in_PBEsol_eV_per_nm": 0.4, "part of the line that is screening by the other layers, in the continuum model, eV": -0.01}, {"line": "O 1s", "layer": "amorphous HfO₂", "inner_atoms": 43, "of_which_a_hole_counts_in_the_mean": 3, "shift_eV": "the zero", "standard_deviation_of_their_initial_state_shifts_in_PBEsol_eV": 0.21, "slope_of_the_layer's_initial_state_shifts_along_z_in_PBEsol_eV_per_nm": 0.06, "part of the line that is screening by the other layers, in the continuum model, eV": 0.01}], "the_same_atoms_in_the_clean_stack": [{"atom": "Ga17", "place": "6.5 Å into the amorphous InGa₃Zn₂O₈ from interface 1", "bonds_angstrom": {"O236": 1.816, "O121": 1.822, "O65": 1.845, "O122": 1.86}, "iao_charge": 1.08, "Ga 2p shift, eV": {"HSE06": 0.0, "r²SCAN": 0.01, "PBEsol": 0.02}, "parts_of_PBEsol's_shift_eV": {"initial_state": 0.03, "final_state": -0.01}}, {"atom": "In25", "place": "6.0 Å into the amorphous InGa₃Zn₂O₈ from interface 2", "bonds_angstrom": {"O245": 2.055, "O66": 2.083, "O240": 2.127, "O65": 2.16, "O116": 2.36}, "iao_charge": 1.24, "In 3d shift, eV": {"HSE06": 0.22, "r²SCAN": 0.21, "PBEsol": 0.19}, "parts_of_PBEsol's_shift_eV": {"initial_state": 0.21, "final_state": -0.02}}, {"atom": "O118", "place": "5.6 Å into the amorphous InGa₃Zn₂O₈ from interface 2", "bonds_angstrom": {"Ga16": 1.799, "Ga6": 1.89, "Zn56": 1.941}, "bond_angles_degrees": [111, 118, 121], "iao_charge": -0.91, "O 1s shift, eV": {"HSE06": -0.03, "r²SCAN": -0.01, "PBEsol": 0.0}, "parts_of_PBEsol's_shift_eV": {"initial_state": -0.16, "final_state": 0.16}}], "with_the_defect": [{"charge": "+4", "net_spin_moment_mu_B": 1, "hirshfeld_spins_in_dft's_HSE06": {"O118": 0.21, "N261": 0.6}, "place": "6.4 Å into the amorphous InGa₃Zn₂O₈ from interface 2", "new_bonds_angstrom": {"Ga9–O218": 1.81, "Ga14–O121": 2.01, "Ga16–O203": 1.9, "Ga17–O250": 1.93, "Ga19–O213": 1.88, "Ga22–O245": 2.11, "In25–O69": 2.21, "In25–N261": 2.46, "Ga36–O102": 2.2, "Zn42–O69": 2.11, "Zn42–O101": 2.1, "Zn43–O74": 2.23, "Zn45–O236": 2.24, "Zn47–O95": 2.2, "Zn51–O113": 2.0, "O64–Hf173": 2.1, "O89–Hf174": 2.45, "O118–N261": 1.29, "O136–Hf147": 2.4, "O250–N261": 1.4}, "broken_bonds_angstrom": {"Ga2–O91": 2.84, "Ga2–O195": 2.65, "Ga3–O105": 3.19, "Ga5–O250": 3.5, "Ga14–O115": 3.05, "Ga15–O218": 3.3, "Ga16–O118": 2.31, "Ga19–O250": 4.63, "Ga21–O213": 3.18, "In23–O212": 2.65, "In25–O116": 2.93, "In38–O203": 3.06, "Zn42–O112": 3.88, "Zn42–O249": 2.84, "Zn43–O69": 3.01, "Zn45–O101": 3.02, "Zn47–O122": 3.04, "Zn51–O209": 3.18, "Zn56–O118": 2.3, "Zn59–O121": 2.54, "Zn60–O82": 2.58, "O64–Hf180": 3.09, "O89–Hf173": 2.93, "O109–Hf147": 3.14}, "atoms_with_a_hole": [{"atom": "N261", "which": "added", "place": "6.4 Å into the amorphous InGa₃Zn₂O₈ from interface 2", "bonds_angstrom": {"O118": 1.294, "O250": 1.397, "In25": 2.455}, "bond_angles_degrees": [110, 120, 128], "iao_charge": 0.16}, {"atom": "Ga17", "which": "2.7 Å from the defect's centre", "place": "6.7 Å into the amorphous InGa₃Zn₂O₈ from interface 1", "bonds_angstrom": {"O121": 1.793, "O122": 1.797, "O236": 1.879, "O250": 1.935}, "iao_charge": 1.12, "Ga 2p shift, eV": {"HSE06": 1.08, "r²SCAN": 1.02}, "change_eV": {"HSE06": 1.08, "r²SCAN": 1.01}}, {"atom": "In25", "which": "bonded to the added N", "place": "5.6 Å into the amorphous InGa₃Zn₂O₈ from interface 2", "bonds_angstrom": {"O66": 2.035, "O240": 2.078, "O245": 2.104, "O69": 2.215, "N261": 2.455}, "iao_charge": 1.2, "In 3d shift, eV": {"HSE06": 1.11, "r²SCAN": 1.07, "PBEsol": 0.96}, "parts_of_PBEsol's_shift_eV": {"initial_state": 1.06, "final_state": -0.1}, "change_eV": {"HSE06": 0.89, "r²SCAN": 0.86, "PBEsol": 0.77}, "parts_of_PBEsol's_change_eV": {"initial_state": 0.85, "final_state": -0.08}}, {"atom": "O118", "which": "bonded to the added N", "place": "5.9 Å into the amorphous InGa₃Zn₂O₈ from interface 2", "bonds_angstrom": {"N261": 1.294, "Ga6": 2.136}, "bond_angles_degrees": [113], "iao_charge": -0.42}], "near_atoms_angstrom": {"N261": [0.0, 0.0, 0.0], "O118": [-0.62, -1.02, -0.49], "O250": [0.69, -0.37, 1.16], "In25": [-0.51, 2.26, -0.8], "Ga17": [2.43, -1.02, 0.6], "O116": [-2.72, 0.68, 0.27], "Ga9": [-0.37, -0.71, 2.73], "Ga6": [-0.96, -0.85, -2.59], "O240": [-1.28, 1.11, -2.35], "Zn56": [-2.72, -1.25, 0.41], "O122": [1.96, -2.28, -0.59], "O234": [0.9, -0.56, -2.92], "O236": [3.1, 0.33, -0.52], "Ga16": [0.28, -3.09, -1.0], "O245": [1.48, 2.62, -1.39], "O83": [-2.23, -0.84, 2.32], "O66": [-1.26, 3.08, 0.9]}, "PBEsol's initial-state changes of the near atoms' lines, with no hole, eV": {"O118 1s": 3.06, "O250 1s": 3.0, "In25 3d": 0.85, "Ga17 2p": 1.0, "O116 1s": -0.1, "Ga9 2p": 1.14, "Ga6 2p": 0.95, "O240 1s": 0.87, "Zn56 2p": 0.96, "O122 1s": 0.02, "O234 1s": 0.59, "O236 1s": 0.58, "Ga16 2p": 0.55, "O245 1s": 1.53, "O83 1s": 0.43, "O66 1s": 0.78}}, {"charge": "−1", "net_spin_moment_mu_B": 0, "place": "6.2 Å into the amorphous InGa₃Zn₂O₈ from interface 1", "new_bonds_angstrom": {"Ga9–N261": 1.88, "Ga17–N261": 1.86, "In25–N261": 2.16, "Zn47–O121": 1.97, "Zn59–N261": 2.09, "O89–Hf174": 2.77}, "broken_bonds_angstrom": {"In25–O116": 2.7, "Ga40–O123": 2.72, "Zn47–O122": 2.44, "Zn59–O121": 3.33, "Zn59–O209": 3.09, "O109–Hf147": 2.99}, "atoms_with_a_hole": [{"atom": "N261", "which": "added", "place": "6.2 Å into the amorphous InGa₃Zn₂O₈ from interface 1", "bonds_angstrom": {"Ga17": 1.863, "Ga9": 1.884, "Zn59": 2.086, "In25": 2.16}, "iao_charge": -1.05, "N 1s binding energy from the valence edge of amorphous InGa₃Zn₂O₈, eV": {"HSE06": 394.34, "r²SCAN": 395.05, "PBEsol": 395.53}}, {"atom": "Ga17", "which": "bonded to the added N", "place": "6.8 Å into the amorphous InGa₃Zn₂O₈ from interface 1", "bonds_angstrom": {"O121": 1.822, "O236": 1.833, "O122": 1.838, "N261": 1.863}, "iao_charge": 0.95, "Ga 2p shift, eV": {"HSE06": -0.85, "r²SCAN": -0.81, "PBEsol": -0.72}, "parts_of_PBEsol's_shift_eV": {"initial_state": -0.51, "final_state": -0.21}, "change_eV": {"HSE06": -0.86, "r²SCAN": -0.81, "PBEsol": -0.74}, "parts_of_PBEsol's_change_eV": {"initial_state": -0.54, "final_state": -0.2}}, {"atom": "In25", "which": "bonded to the added N", "place": "6.0 Å into the amorphous InGa₃Zn₂O₈ from interface 2", "bonds_angstrom": {"O245": 2.083, "O66": 2.098, "O240": 2.159, "N261": 2.16}, "iao_charge": 1.16, "In 3d shift, eV": {"HSE06": -0.04, "r²SCAN": -0.05, "PBEsol": -0.05}, "parts_of_PBEsol's_shift_eV": {"initial_state": 0.09, "final_state": -0.14}, "change_eV": {"HSE06": -0.26, "r²SCAN": -0.26, "PBEsol": -0.24}, "parts_of_PBEsol's_change_eV": {"initial_state": -0.13, "final_state": -0.11}}, {"atom": "O118", "which": "3.2 Å from the defect's centre", "place": "5.6 Å into the amorphous InGa₃Zn₂O₈ from interface 2", "bonds_angstrom": {"Ga16": 1.808, "Ga6": 1.878, "Zn56": 1.933}, "bond_angles_degrees": [111, 115, 125], "iao_charge": -0.93, "O 1s shift, eV": {"HSE06": -0.36, "r²SCAN": -0.34, "PBEsol": -0.3}, "parts_of_PBEsol's_shift_eV": {"initial_state": -0.47, "final_state": 0.17}, "change_eV": {"HSE06": -0.34, "r²SCAN": -0.33, "PBEsol": -0.31}, "parts_of_PBEsol's_change_eV": {"initial_state": -0.31, "final_state": 0.0}}], "near_atoms_angstrom": {"N261": [0.0, 0.0, 0.0], "Ga17": [1.42, -1.04, -0.61], "Ga9": [-0.95, -0.81, 1.41], "Zn59": [1.38, 1.19, 1.01], "In25": [-1.21, 1.07, -1.44], "O132": [-1.27, 0.58, 2.59], "O250": [0.17, -2.08, 2.2], "O236": [2.61, -0.02, -1.55], "O245": [0.47, 1.89, -2.36], "O122": [1.11, -2.54, -1.63], "O80": [0.34, 2.72, 1.68], "O104": [1.59, 0.34, 2.77], "O121": [2.56, -1.89, 0.54], "O118": [-1.7, -2.02, -1.88], "O66": [-2.32, 2.28, -0.14], "Zn48": [-1.64, 2.38, 1.61], "O83": [-2.74, -1.45, 1.23]}, "PBEsol's initial-state changes of the near atoms' lines, with no hole, eV": {"Ga17 2p": -0.54, "Ga9 2p": -0.32, "Zn59 2p": 0.34, "In25 3d": -0.13, "O132 1s": -0.22, "O250 1s": -0.33, "O236 1s": -0.24, "O245 1s": -0.09, "O122 1s": -0.78, "O80 1s": 0.01, "O104 1s": 0.09, "O121 1s": -0.63, "O118 1s": -0.31, "O66 1s": -0.15, "Zn48 2p": -0.19, "O83 1s": -0.32}}], "agreement_of_the_functionals_on_the_changes": {"margin": 0.1, "all methods": {"on_each_atom's_sign": {"agree": 5, "disagree": 0}, "on_each_pair's_order": {"agree": 9, "disagree": 0, "too_close_to_tell": 1}}, "r²SCAN against HSE06": {"on_each_atom's_sign": {"agree": 5, "disagree": 0}, "on_each_pair's_order": {"agree": 9, "disagree": 0, "too_close_to_tell": 1}, "mean_difference": -0.008, "mean_absolute_difference_as_percent_of_the_mean_size": 4.7, "mean_absolute_difference_in_changes_between_atoms_as_percent_of_their_mean_size": 5.5}, "PBEsol against HSE06": {"on_each_atom's_sign": {"agree": 4, "disagree": 0}, "on_each_pair's_order": {"agree": 5, "disagree": 0, "too_close_to_tell": 1}, "mean_difference": 0.0125, "mean_absolute_difference_as_percent_of_the_mean_size": 12.3, "mean_absolute_difference_in_changes_between_atoms_as_percent_of_their_mean_size": 13.7}}, "median minutes for one hole on 32 CPUs, with each functional starting from the last one's orbitals": {"PBEsol": 10.3, "r²SCAN": 9.2, "HSE06": 101.0}, "run_times": ["single points of the ground state in VASP, in PBEsol, then r²SCAN, then HSE06, 3 runs (260 atoms): 9,254 to 17,158 s each on 32 vCPUs (AMD EPYC, Intel Xeon).", "single points with a core hole in VASP, in PBEsol, then r²SCAN, then HSE06, 19 runs (260 atoms): 4,574 to 14,468 s each on 32 vCPUs (AMD EPYC, Intel Xeon).", "single points with a core hole in VASP, in PBEsol, then r²SCAN, 2 runs (260 atoms): 3,193 to 5,121 s each on 32 vCPUs (AMD EPYC)."]}